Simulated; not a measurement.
{"title": "Sb(CH₃)₃(g) → Sb(CH₃)₂* + CH₃*, at an adatom and the nearest rest atom (bare Si and bare Si) on Si(111)-2×2 with adatoms", "sort": "dissociative adsorption", "process": "epitaxy on Si from the vapour, or its doping, pretreatment or contamination", "equation": "Sb(CH₃)₃(g) → Sb(CH₃)₂* + CH₃*", "surface": "Si(111)-2×2 with adatoms: one adatom over a second-layer atom (the T4 site) and one rest atom in each 2×2 unit, as a model of the clean face's larger reconstruction. It is clean. The site is an adatom and the nearest rest atom (Si and Si), which are bare. In the equation, * marks a group on the surface.", "molecules": ["trimethylantimony"], "series": [{"series": "dissociative adsorption, as the reaction changes (crystal: Si; face: (111)-2×2 with adatoms; cover of the other sites: none; at an adatom and the nearest rest atom (bare Si and bare Si))", "what_changes": "the reaction", "here": "Sb(CH₃)₃(g) → Sb(CH₃)₂* + CH₃*"}, {"series": "dissociative adsorption, as the crystal changes (reaction: Sb(CH₃)₃(g) → Sb(CH₃)₂* + CH₃*; face: (111)-2×2 with adatoms; cover of the other sites: none; site: an adatom and the nearest rest atom)", "what_changes": "the crystal", "here": "Si, at an adatom and the nearest rest atom (bare Si and bare Si)"}], "method": {"slab": "The slab has 8 atomic layers, and was built at the bulk's r²SCAN+rVV10 lattice constants. Its lowest two layers are held, as is the underside's ending of H. The top's reconstruction and cover were chosen, and weren't tested against others. For this record DFT relaxed all but the 36 held atoms of the slab's 111 (Si₉₉H₁₂), in a periodic cell of 13.31 by 13.31 Å at 60° (1.54 nm²) that is 30 Å high.", "dft": "Plane-wave PAW DFT in our DFT code, with a cutoff of 510 eV (around which the plane waves fade out), a 2×2 mesh of k-points shifted from Γ by 0.5 and 0.5 of a step, Gaussian smearing of 0.02 eV and a dipole correction. Each gas is one molecule in a box, at the same cutoff. Structures were converged on r²SCAN+rVV10's own forces, to 0.03 eV/Å unless a doubt says otherwise, by our optimiser, in which a learned potential only chooses the next point. Each energy is then a single point with a search for lower electronic states, magnetic ones included. The values in HSE06-D3(BJ), rev-vdW-DF2 and RPBE are such single points on r²SCAN+rVV10's structures, and not those methods' own minima or saddles. RPBE has no dispersion term, so can put a state that dispersion binds, as it does a large adsorbed molecule, far too high.", "search": "Paths were searched with the potential PET-MAD (PET-MAD-S 1.6, learned from r²SCAN without spin), with D3(BJ) added. From 4 choices of reacting atoms it relaxed 106 poses with the bonds half made, tried to climb from 16 of them to saddles, and drove the bonds from 10 other starts, and found 10 paths, repeats included. The choices were of these sorts: Sb(CH₃)₂ goes to the Si adatom and CH₃ to the Si rest atom; Sb(CH₃)₂ goes to the Si rest atom and CH₃ to the Si adatom. 3 of the lowest paths were then tried in DFT. The record gives one that runs downhill from the gas if there is one, and otherwise the lowest, preferring those without side reactions. Each saddle has a negative curvature in DFT, and was followed down on both sides. A lower path, or another reaction altogether, may exist. Any barrier between the gas and the path's start wasn't searched for in DFT.", "zero_point_terms": "They are harmonic, from the vibrations of 16 atoms at and around the reacting bonds, with all the others held. Each is for r²SCAN+rVV10's own states, and needn't suit a method whose value is between others. None is given for a value whose free molecule isn't wholly among those atoms.", "warnings": "The optimiser's points go through the program's interface for dynamics, which can warn of a trajectory's energy whenever the search jumps to an unrelated structure. A real change of electronic state at a given structure shows against its single point, and is then listed as a doubt."}, "known_errors": ["This sort of step missed our check against measurements. Against 3 measured activation energies of hydrides' and HCl's sticking on Si(001) and Ge(001), with zero-point terms added and the lowest of our mechanisms for each, r²SCAN+rVV10 was off by 0.33 eV on average (98% of their mean size), and too low in each. On the same structures the error was 0.26 eV (77%) in HSE06-D3(BJ), 0.21 eV (62%) in rev-vdW-DF2, 0.19 eV (57%) in RPBE. An apparent activation energy of sticking is only a rough measure of the saddle's energy from the gas.", "In 94 random steps of this kind, a second search with two to four times the tries found a path more than 0.1 eV lower, or one with no barrier, in 6, where barriers averaged 1.0 eV. Six slower ones hadn't ended, and neither search can find a mechanism that wasn't among its routes.", "On our structures, mostly of non-metals, VASP's single points repeated 133 of r²SCAN+rVV10's barriers to 0.008 eV on average (1% of their mean size), and 159 reaction energies to 0.012 eV (1%). A finer k-mesh moved such values by under 0.01 eV on average (under 1%), and by 0.17 eV at most.", "Energies are electronic ones, extrapolated to no smearing, with no zero-point, thermal or entropy terms and no spin–orbit coupling. They hold for this slab and coverage, and the slab's size wasn't varied for this case."], "doubts": ["Some of these results are doubtful; see the notes after them."], "reacting_bonds": {"site_and_mechanism": "Sb(CH₃)₂ goes to the Si rest atom and CH₃ to the Si adatom", "bonds_to_form": ["Sb112–Si3", "C113–Si110"], "bonds_to_break": ["Sb112–C113"]}, "outcome": "One saddle was found on the path.", "values": [{"quantity": "barrier", "definition": "The energy of the saddle less that of the path's start.", "eV": {"r²SCAN+rVV10": 1.04, "HSE06-D3(BJ)": 1.18, "rev-vdW-DF2": 0.79, "RPBE": 0.77}, "agreement": "The slab's 3 methods with dispersion span 0.39 eV, or 37% of r²SCAN+rVV10's value.", "zero_point_term_to_add_eV": {"r²SCAN+rVV10": -0.06}}, {"quantity": "saddle's energy from the gas", "definition": "The energy of the saddle less that of the reactants apart. It's negative where the saddle lies below the gas's level.", "eV": {"r²SCAN+rVV10": -0.11, "HSE06-D3(BJ)": -0.32, "rev-vdW-DF2": -0.09, "RPBE": 0.68}, "agreement": "The slab's 3 methods with dispersion agree on the sign, and span 0.23 eV, or 209% of r²SCAN+rVV10's value. RPBE, without dispersion, has the opposite sign to r²SCAN+rVV10."}, {"quantity": "reverse barrier", "definition": "The energy of the saddle less that of the path's end.", "eV": {"r²SCAN+rVV10": 2.49, "HSE06-D3(BJ)": 2.65, "rev-vdW-DF2": 2.27, "RPBE": 2.3}, "agreement": "The slab's 3 methods with dispersion span 0.38 eV, or 15% of r²SCAN+rVV10's value.", "zero_point_term_to_add_eV": {"r²SCAN+rVV10": -0.07}}, {"quantity": "adsorption energy, with the surface already a radical", "definition": "The energy of the path's start less that of the reactants apart. In that state the surface already has unpaired spins, so the gas isn't merely adsorbed. Only places near the reacting sites were searched.", "eV": {"r²SCAN+rVV10": -1.14, "HSE06-D3(BJ)": -1.49, "rev-vdW-DF2": -0.88, "RPBE": -0.1}, "agreement": "The slab's 3 methods with dispersion agree on the sign, and span 0.61 eV, or 54% of r²SCAN+rVV10's value. RPBE, without dispersion, has the same sign as r²SCAN+rVV10."}, {"quantity": "reaction energy", "definition": "The energy of the path's end less that of the reactants apart. It's negative where the step releases energy. The product is the minimum in which this path ends, and may not be the lowest.", "eV": {"r²SCAN+rVV10": -2.6, "HSE06-D3(BJ)": -2.96, "rev-vdW-DF2": -2.36, "RPBE": -1.62}, "agreement": "The slab's 3 methods with dispersion agree on the sign, and span 0.60 eV, or 23% of r²SCAN+rVV10's value. RPBE, without dispersion, has the same sign as r²SCAN+rVV10."}, {"quantity": "reaction energy to the lowest product found", "definition": "The same equation's energy, to the lowest product of a separate search over sites and conformers, which a learned potential proposed and DFT relaxed. No path to that product was calculated. This case's series take this value. Its route or site, before it relaxed: Sb(CH₃)₂ goes to the Si adatom and CH₃ to the Si rest atom. In it Si3 is bonded to C113, Si17, Si14 and Si15; Si110 is bonded to Si2, Si4, Si6, Sb112 and Si16; Sb112 is bonded to C121, C117 and Si110; C113 is bonded to H116, H115, H114 and Si3.", "eV": {"r²SCAN+rVV10": -2.66, "HSE06-D3(BJ)": -2.93, "rev-vdW-DF2": -2.44, "RPBE": -1.81}, "agreement": "The slab's 3 methods with dispersion agree on the sign, and span 0.49 eV, or 18% of r²SCAN+rVV10's value. RPBE, without dispersion, has the same sign as r²SCAN+rVV10."}], "rate_constants": {"about": "log₁₀ of rates in s⁻¹ over one saddle at one site, by harmonic transition-state theory. Each takes its method's energies, and r²SCAN+rVV10's quantum vibrations of the atoms that the zero-point terms cover, with those under 50 cm⁻¹ raised to that. The spread is that of the methods with dispersion. It isn't the whole error, since tunnelling, other paths, anharmonic motion and the other atoms' entropy are left out. None is given where a barrier is too low for the theory, or from a molecule that the method binds by under 3kT. They haven't been checked against measurements, and aren't rates of growth or etching.", "tables": [{"of": "From the path's start over the saddle. The molecule can desorb instead, so this doesn't rank gases by how readily they react.", "rates": [{"celsius": 400, "log10_per_second": {"r²SCAN+rVV10": 5.4, "HSE06-D3(BJ)": 4.4, "rev-vdW-DF2": 7.3, "RPBE": null}, "spread_in_decades": 2.9}, {"celsius": 600, "log10_per_second": {"r²SCAN+rVV10": 7.2, "HSE06-D3(BJ)": 6.4, "rev-vdW-DF2": 8.6, "RPBE": null}, "spread_in_decades": 2.2}, {"celsius": 800, "log10_per_second": {"r²SCAN+rVV10": 8.3, "HSE06-D3(BJ)": 7.6, "rev-vdW-DF2": 9.4, "RPBE": null}, "spread_in_decades": 1.8}, {"celsius": 1000, "log10_per_second": {"r²SCAN+rVV10": 9.0, "HSE06-D3(BJ)": 8.5, "rev-vdW-DF2": 10.0, "RPBE": null}, "spread_in_decades": 1.5}]}, {"of": "Backwards from the path's end over the saddle.", "rates": [{"celsius": 400, "log10_per_second": {"r²SCAN+rVV10": -5.1, "HSE06-D3(BJ)": -6.2, "rev-vdW-DF2": -3.4, "RPBE": -3.6}, "spread_in_decades": 2.8}, {"celsius": 600, "log10_per_second": {"r²SCAN+rVV10": -0.9, "HSE06-D3(BJ)": -1.7, "rev-vdW-DF2": 0.4, "RPBE": 0.3}, "spread_in_decades": 2.1}, {"celsius": 800, "log10_per_second": {"r²SCAN+rVV10": 1.8, "HSE06-D3(BJ)": 1.1, "rev-vdW-DF2": 2.9, "RPBE": 2.7}, "spread_in_decades": 1.8}, {"celsius": 1000, "log10_per_second": {"r²SCAN+rVV10": 3.6, "HSE06-D3(BJ)": 3.0, "rev-vdW-DF2": 4.5, "RPBE": 4.4}, "spread_in_decades": 1.5}]}]}, "notes": ["HSE06-D3(BJ)'s values are less sure, since the program warned of the path's start (dispersion reference change)."], "states": {"about": "All of these are r²SCAN+rVV10's, unless a key names another method. An atom's number is its place in the cell, and a bonded neighbour is any atom within about 1.3 times the sum of the covalent radii, which at a saddle can be a mere contact. Energies count from the surface before the step, with any arriving gas far away. An imaginary wavenumber is from DFT's curvature along a direction that the optimiser's model gave, so its size is a lower limit. Stiff vibrations are the harmonic ones above 1300 cm⁻¹, of the atoms around the reacting bonds alone. Bader's charges are left out where their basins were doubtful, and on a slab with covalent bonds between like atoms, where their signs can mislead. Löwdin's are on another scale, and are too positive by the electrons that their orbitals miss, as their mean shows. Atoms' moments are Hirshfeld's. A slab's gap and edges are those of the whole thin slab at its k-points, surface states and underside included, so they aren't the material's own. Those points omit Γ, so they can overstate even the slab's gap, and serve only to compare states. Where a molecule has no bound empty level, its LUMO is a state of its box. The dipole is the whole cell's, and is positive where its positive end is on top.", "in_order": [{"state": "the surface before the step", "is": "a minimum", "bonded_neighbours_Å": {"Si3": "Si15 2.35, Si17 2.35, Si14 2.35", "Si110": "Si16 2.40, Si2 2.46, Si4 2.47, Si6 2.47"}, "loewdin_charges_e": {"Si3": -0.18, "Si110": 0.15, "mean of all atoms": 0.04}, "gap_eV": {"r²SCAN+rVV10": 0.8, "HSE06-D3(BJ)": 1.12}, "band_edges_from_the_vacuum_eV": {"r²SCAN+rVV10": {"highest_filled": -5.12, "lowest_empty": -4.32}, "HSE06-D3(BJ)": {"highest_filled": -5.25, "lowest_empty": -4.12}}, "dipole_e_Å": -0.23}, {"state": "the arriving gas", "is": "a molecule of SbC₃H₉", "lengths_Å": {"Sb112–C113": 2.16}, "stiff_vibrations_per_cm": [1452, 1459, 3038, 3130, 3134], "bonded_neighbours_Å": {"Sb112": "C121 2.16, C117 2.16, C113 2.16", "C113": "H116 1.09, H114 1.09, H115 1.09, Sb112 2.16"}, "loewdin_charges_e": {"Sb112": 0.75, "C113": -0.71, "mean of all atoms": 0.03}, "homo_lumo_gap_eV": {"r²SCAN+rVV10": 5.38, "HSE06-D3(BJ)": 5.57}}, {"state": "the path's start", "is": "a minimum", "energy_eV": -1.14, "lengths_Å": {"Sb112–Si3": 2.58, "C113–Si110": 4.35, "Sb112–C113": 2.13}, "stiff_vibrations_per_cm": [1440, 1451, 3041, 3143, 3145], "bonded_neighbours_Å": {"Si3": "Si14 2.33, Si17 2.33, Si15 2.33, Sb112 2.58", "Si110": "Si6 2.50, Si2 2.50, Si4 2.50, Si16 2.53", "Sb112": "C121 2.13, C117 2.13, C113 2.13, Si3 2.58", "C113": "H114 1.09, H116 1.09, H115 1.09, Sb112 2.13"}, "loewdin_charges_e": {"Si3": 0.03, "Si110": 0.01, "Sb112": 1.18, "C113": -0.69, "mean of all atoms": 0.04}, "moments_muB": {"cell": 2.0, "Si111": 0.25, "Si110": 0.24, "Si109": 0.19}, "gap_eV": {"r²SCAN+rVV10": 0.11, "HSE06-D3(BJ)": 0.18}, "dipole_e_Å": 0.57}, {"state": "the saddle", "is": "a saddle", "energy_eV": -0.11, "lengths_Å": {"Sb112–Si3": 2.76, "C113–Si110": 2.63, "Sb112–C113": 2.42}, "angles_deg": {"C113–Sb112–Si3": 159, "Sb112–C113–Si110": 75}, "imaginary_wavenumber_per_cm": 256, "stiff_vibrations_per_cm": [1436, 1438, 2999, 3093, 3154], "bonded_neighbours_Å": {"Si3": "Si17 2.34, Si14 2.34, Si15 2.34, Sb112 2.76", "Si110": "Si2 2.49, Si6 2.49, Si16 2.50, Si4 2.51, Sb112 3.08", "Sb112": "C117 2.16, C121 2.16, C113 2.42, Si3 2.76, Si110 3.08", "C113": "H114 1.09, H116 1.09, H115 1.10, Sb112 2.42"}, "loewdin_charges_e": {"Si3": -0.14, "Si110": 0.2, "Sb112": 0.89, "C113": -0.72, "mean of all atoms": 0.04}, "gap_eV": {"r²SCAN+rVV10": 0.42, "HSE06-D3(BJ)": 0.66}, "dipole_e_Å": 0.25}, {"state": "the path's end", "is": "a minimum", "energy_eV": -2.6, "lengths_Å": {"Sb112–Si3": 2.61, "C113–Si110": 1.88, "Sb112–C113": 4.12}, "stiff_vibrations_per_cm": [1434, 1444, 3021, 3107, 3116], "bonded_neighbours_Å": {"Si3": "Si14 2.34, Si17 2.34, Si15 2.34, Sb112 2.61", "Si110": "C113 1.88, Si4 2.45, Si6 2.47, Si2 2.47, Si16 2.69", "Sb112": "C117 2.17, C121 2.17, Si3 2.61", "C113": "H115 1.09, H116 1.09, H114 1.09, Si110 1.88"}, "loewdin_charges_e": {"Si3": 0.0, "Si110": 0.45, "Sb112": 0.56, "C113": -0.74, "mean of all atoms": 0.04}, "gap_eV": {"r²SCAN+rVV10": 0.72, "HSE06-D3(BJ)": 1.03}, "dipole_e_Å": 0.24}]}, "structures": {"about": "Positions in Å of the reacting groups and the atoms that hold them, with the vacuum along +z. The slab is periodic in its plane, so two bonded atoms may be printed a cell apart. The minima and saddles are r²SCAN+rVV10's.", "the path's start": "Si2 8.99 0.11 17.62; Si3 5.55 1.92 17.55; Si4 12.08 1.92 17.61; Si6 8.98 3.74 17.61; Si14 6.68 -0.04 16.98; Si15 3.28 1.93 16.98; Si16 10.00 1.92 16.48; Si17 6.68 3.89 16.98; Si110 10.00 1.92 19.01; Sb112 5.55 1.93 20.13; C113 6.52 0.26 21.02; H114 7.56 0.25 20.70; H115 6.46 0.36 22.11; H116 6.02 -0.65 20.70; C117 3.62 1.93 21.02; H118 3.08 2.82 20.69; H119 3.09 1.03 20.70; H120 3.74 1.93 22.10; C121 6.51 3.61 21.02; H122 5.98 4.51 20.72; H123 6.48 3.49 22.10; H124 7.54 3.65 20.67", "the saddle": "Si2 8.94 0.13 17.66; Si3 5.54 1.92 17.88; Si4 12.12 1.92 17.67; Si6 8.94 3.72 17.66; Si14 6.63 0.05 16.99; Si15 3.37 1.92 17.02; Si16 10.01 1.92 16.52; Si17 6.63 3.79 16.99; Si110 10.01 1.92 19.02; Sb112 7.13 1.92 20.14; C113 9.13 1.93 21.50; H114 9.71 2.84 21.58; H115 8.42 1.90 22.34; H116 9.76 1.04 21.57; C117 6.27 0.28 21.26; H118 5.19 0.31 21.14; H119 6.66 -0.66 20.88; H120 6.53 0.39 22.31; C121 6.24 3.54 21.26; H122 5.17 3.35 21.35; H123 6.70 3.59 22.25; H124 6.40 4.47 20.73", "the path's end": "Si2 9.02 0.18 17.67; Si3 5.56 1.92 17.83; Si4 12.01 1.92 17.64; Si6 9.02 3.66 17.67; Si14 6.69 0.03 17.04; Si15 3.35 1.92 17.06; Si16 9.99 1.92 16.40; Si17 6.69 3.81 17.04; Si110 10.03 1.93 19.09; Sb112 6.10 1.95 20.39; C113 10.18 1.93 20.96; H114 10.72 2.82 21.28; H115 9.20 1.92 21.44; H116 10.74 1.04 21.28; C117 4.90 0.29 21.09; H118 3.88 0.39 20.73; H119 5.33 -0.65 20.75; H120 4.92 0.33 22.18; C121 4.67 3.42 21.11; H122 3.68 3.23 20.69; H123 4.64 3.32 22.19; H124 5.01 4.42 20.84"}, "notes_on_the_results": {"doubts": ["In the path's start the surface's own atoms have moments of 2.0 μB in all, where they had almost none. So an electron has already passed, or a bond has opened, and any value that counts from that state isn't from the unreacted gas.", "A lower electronic state turned up at the path's start, and was relaxed there. The path itself was followed in a higher one.", "The total spin changes between the reactants apart and the path's start. The crossing between the spin states wasn't calculated, and may lie higher or slow the step.", "The total spin changes between the path's start and the saddle. The crossing between the spin states wasn't calculated, and may lie higher or slow the step."]}, "run_times": ["relaxations with the learned potential PET-MAD and D3(BJ) (111 atoms): 31 s on 8 vCPUs (AMD EPYC).", "search for the step's paths with the learned potential PET-MAD and D3(BJ) (124 atoms): 2,043 s on 16 vCPUs (AMD EPYC).", "r²SCAN+rVV10 relaxation in our DFT code, with the learned potential PET-MAD choosing the steps, 9 runs (111 to 124 atoms): 46 to 872 s each on 16 vCPUs (AMD EPYC, Intel Xeon).", "r²SCAN+rVV10 single point in our DFT code, with a search for lower electronic states, 12 runs (111 to 124 atoms): 126 to 2,211 s each on 16 vCPUs (AMD EPYC, AMD EPYC 9755, Intel Xeon).", "r²SCAN+rVV10 relaxation of a molecule in our DFT code, with the learned potential PET-MAD choosing the steps (13 atoms): 42 s on 8 vCPUs (AMD EPYC).", "r²SCAN+rVV10 single point of a molecule in our DFT code, with a search for lower electronic states (13 atoms): 45 s on 8 vCPUs (AMD EPYC).", "r²SCAN+rVV10 search for saddles and their ends in our DFT code, with the learned potential PET-MAD choosing the steps (124 atoms): 3,606 s on 16 vCPUs (Intel Xeon).", "search for the lowest product with the learned potential PET-MAD and D3(BJ) (124 atoms): 378 s on 16 vCPUs (AMD EPYC).", "rev-vdW-DF2 single point in our DFT code, with a search for lower electronic states, 2 runs (111 to 124 atoms): 88 to 271 s each on 16 vCPUs (AMD EPYC, AMD EPYC 9755).", "RPBE single point in our DFT code, with a search for lower electronic states, 2 runs (111 to 124 atoms): 73 to 187 s each on 16 vCPUs (AMD EPYC, AMD EPYC 9755).", "HSE06-D3(BJ) single point in our DFT code, with a search for lower electronic states (124 atoms): 26 s on one H100.", "rev-vdW-DF2 single point of a molecule in our DFT code, with a search for lower electronic states (13 atoms): 38 s on 8 vCPUs (Intel Xeon).", "RPBE single point of a molecule in our DFT code, with a search for lower electronic states (13 atoms): 15 s on 8 vCPUs (Intel Xeon).", "HSE06-D3(BJ) single point of a molecule in our DFT code, with a search for lower electronic states (13 atoms): 32 s on 8 vCPUs (Intel Xeon).", "HSE06-D3(BJ) single point in our DFT code, with a search for lower electronic states (111 atoms): 20 s on one H200.", "rev-vdW-DF2 single points on 3 structures in our DFT code, with a search for lower electronic states (124 atoms): 2,729 s on 16 vCPUs (Intel Xeon).", "RPBE single points on 3 structures in our DFT code, with a search for lower electronic states (124 atoms): 805 s on 16 vCPUs (Intel Xeon).", "HSE06-D3(BJ) single points on 3 structures in our DFT code, with a search for lower electronic states (124 atoms): 2,838 s on 16 vCPUs (AMD EPYC).", "r²SCAN+rVV10 force constants by finite differences in our DFT code, 4 runs (111 to 124 atoms): 598 to 6,926 s each on 16 vCPUs (AMD EPYC, Intel Xeon).", "r²SCAN+rVV10 force constants by finite differences in our DFT code (13 atoms): 210 s on 8 vCPUs (Intel Xeon)."]}